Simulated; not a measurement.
{"formula": "Ir2Zn5", "space_group": "C2/c", "property": "orbital make-up of the electronic states", "method": {"name": "r²SCAN, with Löwdin's projections of the states", "program": "our DFT code", "known_error": "In our tests on 61 crystals, our DFT code and VASP agreed within 0.05 eV on a centre and 1 point on a share nine times in ten, but another choice of orbitals often changes a share by 10 to 60% of itself, and typically moves a centre by 0.1 eV, or by 0.3 for an early metal's d and 0.7 for a metal's p."}, "notes": ["Our DFT code projects the states on free atoms' orbitals, made orthogonal by Löwdin's method, and our own script averages over energy, so counts and shares are approximate.", "A shell's centre is the mean energy of the middle 80% of its filled states, over all its element's atoms, and its marks are the means around their 10% and 90% points. Its count includes its share of the bonds, so a formally empty shell has one too.", "In our tests against measurement (in arXiv:1505.05245 and arXiv:2007.11150), r²SCAN put the d states of Zn and Cd 1.6 to 3.2 eV too high.", "Energies are from the Fermi level, and states are counted down to −12 eV, or −17 for Zn 3d. A shell may have gaps between its marks, so its centre is a mean and needn't be a level. Weight in a distant band can pull a mark far out, and the centre too.", "Densities of states are of both spins, and are converged to about 5%, except beside narrow peaks and in dips. Those at the Fermi level are averaged over about 0.1 eV, so beside a steep edge they take in its tail.", "These states are calculated without spin–orbit coupling, which would split Ir 5d."], "caution": "Some of these results are doubtful; see the notes after them.", "structure": {"cell": {"a": 12.461, "b": 4.5, "c": 7.048, "beta": 97.39}, "sites": [["Ir", "8f", 0.0835, 0.1892, 0.1056], ["Zn", "4e", 0, 0.7008, 0.25], ["Zn", "8f", 0.1258, 0.3146, 0.4598], ["Zn", "8f", 0.2133, 0.1623, 0.8274]], "relaxed_in": "r²SCAN", "starting_structure": "a calculated one from the Alexandria database"}, "values": {"filled_shells": {"Ir 5d": {"electrons_per_atom": 8.6, "centre_eV": -2.57, "lower_mark_eV": -5.6, "upper_mark_eV": -1.0}, "Zn 3d": {"electrons_per_atom": 10.0, "centre_eV": -7.4, "lower_mark_eV": -8.0, "upper_mark_eV": -6.7}}, "states_at_the_fermi_level_per_eV_per_atom": 0.2, "mean_states_per_eV_per_atom_in_ranges_from_the_fermi_level": {"−1.5 to 0 eV": 0.58, "−0.3 to 0 eV": 0.23, "0 to 0.3 eV": 0.18, "0 to 1.5 eV": 0.27}, "shares_at_the_fermi_level_percent": {"Ir 5d": 36, "Zn 3d": 3, "the rest": 61}, "states_at_the_fermi_level_per_eV_per_atom_of_its_element": {"Ir 5d": 0.25, "Zn 3d": 0.007}}, "ground_state": {"method": "r²SCAN", "program": "our DFT code", "energy_above_hull_meV_per_atom": 54, "magnetic_order": "none"}, "notes_on_the_results": {"notes": ["Within 1.5 eV of the Fermi level the density of states, per eV and atom and averaged over about 0.1 eV, is highest (1.28) at −1.45 eV. It stays above half of that from −2.78 to −1.02 eV, which reaches beyond those 1.5 eV. Within 1.5 eV of the Fermi level it is lowest (0.17) at +0.25 eV.", "The rest of the states lies in shells that aren't named, such as most elements' outer s, or in no orbital, as between the atoms. At the Fermi level it is so large that the named shells are a poor description. Most metals' empty p shells aren't projected on, so their neighbours' counts and shares take in part of that weight."]}, "run_times": {"this_property": ["Our DFT code, r²SCAN single point with density of states (14 atoms, 405 k-points, 2,560-point k-mesh for the density of states): 62 s on 16 vCPUs (AMD EPYC)."]}}